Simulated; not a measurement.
{"formula": "CeCoIn5", "space_group": "P4/mmm", "property": "relaxed structure and ground state", "method": {"name": "rVV10", "program": "VASP 6.6.1", "in_general": "The crystal is relaxed with density functional theory in VASP, a plane-wave PAW code, using rVV10, a nonlocal van der Waals functional, with spin. DFT starts from a learned potential's guess (PET-MAD or PET-OMat) where that lies near the starting structure, and from the starting structure too where the guess goes far. A few collinear magnetic orders are tried wherever a moment survives, and the relaxation keeps the starting symmetry unless such an order lowers it. All this is at 0 K, for perfectly ordered crystals, without zero-point energy, spin–orbit coupling or a Hubbard U. VASP gives the energies, forces and stresses, and our own optimiser moves the atoms and the cell, with the stress corrected for the finite cutoff.", "caveats": ["This functional's exchange is a GGA's, which makes a magnetic insulator's gap far too narrow, or closes it. In our test rev-vdW-DF2 gave NiCl₂ 1.0 eV, where HSE06 gave 4.2.", "A partly filled f shell can have several states, which VASP didn't search, so this one may not be the lowest. We haven't tested this functional against measurements on such crystals."]}, "notes": ["Ce's 4f electrons are in the valence. Functionals often place such levels poorly, and we haven't tested rVV10 on them.", "This functional's exchange is a GGA's, which makes a magnetic insulator's gap far too narrow, or closes it. In our test rev-vdW-DF2 gave NiCl₂ 1.0 eV, where HSE06 gave 4.2.", "A partly filled f shell can have several states, which VASP didn't search, so this one may not be the lowest. We haven't tested this functional against measurements on such crystals."], "values": {"volume_Å3_per_atom": 23.77, "density_g_per_cm3": 7.72, "formation_energy_eV_per_atom": -0.234, "band_gap_eV": 0.0, "magnetic_order": "ferromagnetic", "net_spin_moment_μB_per_formula_unit": 0.73, "largest_atomic_spin_moment_μB": 0.73}, "structure": {"cell": {"a": 4.672, "c": 7.623}, "sites": [["Ce", "1a", 0, 0, 0], ["Co", "1b", 0, 0, 0.5], ["In", "1c", 0.5, 0.5, 0], ["In", "4i", 0, 0.5, 0.3085]], "relaxed_in": "rVV10", "starting_structure": "a measured one from the Crystallography Open Database", "before_relaxation": {"space_group": "P4/mmm", "cell": {"a": 4.601, "c": 7.54}, "sites": [["Ce", "1a", 0, 0, 0], ["Co", "1b", 0, 0, 0.5], ["In", "1c", 0.5, 0.5, 0], ["In", "4i", 0, 0.5, 0.3103]]}}, "measured": ["Measured at an unlisted temperature: a = 4.601 Å and c = 7.540 Å (Izvestiya Akademii Nauk SSSR, Metally, page 213, 1989; COD 1524640). The relaxed volume is 4.2% larger. In the measured cell, the relaxed fractional coordinates put every atom within 0.02 Å of its measured place."], "notes_on_the_results": {"notes": ["Relaxed CeCoIn₅: space group P4/mmm, 7 atoms in the primitive cell, 23.77 Å³ per atom, 7.72 g/cm³", "Neighbours: Ce has 12 In (4 at 3.30 and 8 at 3.31 Å). Co has 8 In at 2.75 Å [cube]. In1 has 4 Ce at 3.30 Å and 8 In at 3.31 Å [cuboctahedron]. In2 has 2 Co at 2.75 Å, 7 In (1 at 2.92, 4 at 3.30 and 2 at 3.31 Å) and 2 Ce at 3.31 Å. The shortest Ce–Co distance is 3.81 Å.", "Formation energy: −0.234 eV per atom, from fcc Ce (space group Fm-3m), ferromagnetic hcp Co (space group P6_3/mmc) and fcc In (space group Fm-3m, not its usual form).", "Magnetism: ferromagnetic, with a net moment of 0.73 μB per formula unit (μ₀M = 0.051 T). The moments within atomic spheres, whose radii are about 0.4 of each atom's shortest bond and so grow with it, are Ce 0.73, Co −0.13 μB.", "This is the lowest state found from eight collinear starts. On the structure relaxed from parallel spins, rougher runs with fewer k-points give the states these energies in meV per Ce, by the share of Ce–Ce pairs that are opposed: parallel, 0; none at 4.63 Å, none at 6.55 Å and all at 7.55 Å, +1.1; half at 4.63 Å, all at 6.55 Å and none at 7.55 Å, +4.1; all at 4.63 Å, none at 6.55 Å and all at 7.55 Å, +6.4. With each relaxed and with the full k-points, the best other state lies 10.0 meV per Ce higher. The list leaves out further states, from +6.7 up.", "Band gap (rVV10): none, so it is a metal. The density of states at the Fermi level, averaged over about 0.1 eV, is 1.01 per eV per atom. Its spin polarisation is 47%, in favour of the majority spin."]}, "run_times": {"this_calculation": ["VASP, rVV10 single point, 16 runs: from 1.9 min (7 atoms, 150 k-points, light settings) to 98 min (14 atoms, 144 k-points, spin-polarised) on 16 vCPUs, summing to 8.9 h.", "VASP, rVV10 single point (28 atoms, 48 k-points, spin-polarised, light settings): 2.2 h on 32 vCPUs (AMD EPYC).", "The learned potential PET-OMat, finite-difference Hessian to precondition DFT's relaxation, 4 runs: from 9 s (7 atoms) to 13 s (14 atoms) on 4 vCPUs (AMD EPYC), summing to 44 s.", "VASP, rVV10 relaxation, 5 runs (spin-polarised): from 18 min (7 atoms, 294 k-points, 3 steps) to 2.3 h (14 atoms, 64 k-points, 3 steps) on 16 vCPUs (AMD EPYC), summing to 5.7 h.", "VASP, rVV10 single point with band energies (7 atoms, 294 k-points, bands at 88 k-points, spin-polarised): 11 min on 16 vCPUs (AMD EPYC).", "Together these used 306 vCPU-hours."]}}